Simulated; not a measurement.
{"formula": "Ba2In2O5", "space_group": "P4/mmm", "property": "phonon spectrum", "method": {"name": "harmonic phonons by finite displacements in r²SCAN", "program": "Our DFT code for the forces and phonopy 4.13 for the interpolation, with our own scripts for the force constants and sums", "known_error": "In our tests of r²SCAN, 11 of 136 crystals with a measured structure had an imaginary mode, and in 7 crystals whose lowest mode was at 20i to 73i cm⁻¹, VASP's lay within 9 cm⁻¹ of it."}, "notes": ["The force constants are from frozen waves at 8 distinct wavevectors, on a superlattice that is at least 11 Å across.", "The LO–TO splitting is from Born charges and ε∞ found by perturbation theory in our DFT code with r²SCAN.", "The optical frequencies at Γ are without the shift of the longitudinal modes.", "The zone's boundary is listed only where a wave doubles the cell.", "The dispersion's lines are in the reciprocal axes of the conventional cell, and run from Γ up to the wave that doubles the primitive cell. A point with * is interpolated, which is least sure for the lowest branches, and can make a real mode imaginary. At ζ = 0 the longitudinal modes have their shift for that direction.", "A negative frequency is an imaginary one.", "The remaining notes are on the crystal's structure and ground state.", "The gap of an oxide of Zn, Cd, In or tetravalent Sn in r²SCAN is often half the real one."], "caution": "Some of these results are doubtful; see the notes after them.", "values": {"has_imaginary_modes": true, "most_imaginary_frequency_cm-1": -58, "most_imaginary_at": "R", "highest_frequency_cm-1": 743, "optical_frequencies_at_gamma_cm-1": [62, 64, 64, 91, 100, 100, 118, 118, 148, 156, 156, 186, 190, 218, 228, 228, 246, 246, 363, 546, 546, 547, 547, 712], "highest_longitudinal_frequency_at_gamma_cm-1": 743, "frequencies_at_zone_boundary_cm-1": {"R": [-58, 23, 62, 72, 86, 93, 110, 112, 129, 143, 168, 179, 201, 210, 212, 247, 247, 248, 252, 263, 334, 352, 548, 549, 552, 594, 714], "A": [-45, -45, 49, 67, 67, 87, 104, 113, 113, 121, 136, 194, 194, 212, 230, 230, 239, 239, 257, 257, 302, 306, 344, 386, 600, 645, 713], "M": [-37, -37, 36, 65, 65, 80, 108, 120, 120, 126, 132, 187, 187, 215, 229, 229, 240, 240, 258, 258, 300, 308, 333, 395, 596, 648, 712], "X": [-22, 61, 87, 87, 94, 94, 115, 118, 121, 126, 170, 176, 179, 202, 212, 218, 244, 254, 265, 281, 317, 364, 546, 548, 552, 600, 711], "Z": [42, 42, 52, 52, 76, 87, 87, 105, 117, 119, 128, 128, 154, 154, 173, 202, 230, 230, 244, 244, 354, 369, 546, 546, 548, 548, 743]}, "dispersion_cm-1": {"(ζ, 0, 0)": {"ζ = 0": [0, 0, 0, 62, 64, 80, 91, 100, 100, 117, 132, 148, 156, 164, 186, 190, 218, 228, 246, 246, 330, 363, 546, 546, 547, 627, 712], "ζ = 1/4*": [29, 57, 57, 71, 74, 94, 110, 115, 117, 131, 140, 167, 171, 181, 184, 210, 227, 236, 255, 269, 338, 351, 547, 548, 548, 613, 712], "ζ = 1/2": [-22, 61, 87, 87, 94, 94, 115, 118, 121, 126, 170, 176, 179, 202, 212, 218, 244, 254, 265, 281, 317, 364, 546, 548, 552, 600, 711]}, "(ζ, ζ, 0)": {"ζ = 0": [0, 0, 0, 62, 64, 80, 91, 100, 100, 117, 132, 148, 156, 164, 186, 190, 218, 228, 246, 246, 330, 363, 546, 546, 547, 627, 712], "ζ = 1/4": [-21, 30, 66, 77, 78, 106, 111, 116, 128, 142, 153, 173, 184, 186, 210, 210, 214, 219, 233, 306, 318, 372, 469, 472, 584, 640, 714], "ζ = 5/12*": [-39, 35, 44, 65, 70, 104, 105, 116, 120, 127, 138, 182, 189, 211, 221, 225, 234, 237, 255, 269, 330, 333, 340, 393, 596, 647, 713], "ζ = 1/2": [-37, -37, 36, 65, 65, 80, 108, 120, 120, 126, 132, 187, 187, 215, 229, 229, 240, 240, 258, 258, 300, 308, 333, 395, 596, 648, 712]}, "(0, 0, ζ)": {"ζ = 0": [0, 0, 0, 64, 64, 91, 100, 100, 113, 117, 117, 150, 156, 156, 186, 190, 228, 228, 246, 246, 359, 363, 546, 546, 547, 547, 743], "ζ = 1/4*": [25, 25, 45, 61, 61, 93, 93, 104, 113, 124, 124, 134, 155, 155, 180, 197, 229, 229, 245, 245, 355, 366, 546, 546, 548, 548, 743], "ζ = 1/2": [42, 42, 52, 52, 76, 87, 87, 105, 117, 119, 128, 128, 154, 154, 173, 202, 230, 230, 244, 244, 354, 369, 546, 546, 548, 548, 743]}}, "density_of_states": {"bin_width_cm-1": 40, "percent_of_modes": [4, 10, 14, 11, 11, 14, 7, 2, 5, 3, 1, 1, 2, 4, 3, 2, 1, 3, 1], "percent_imaginary": 2.3}, "mean_frequency_cm-1": null, "zero_point_energy_meV_per_atom": null, "vibrational_entropy_J_per_K_mol_atoms": null, "isochoric_heat_capacity_J_per_K_mol_atoms": null}, "structure": {"cell": {"a": 4.212, "c": 8.351}, "sites": [["Ba", "1a", 0, 0, 0], ["Ba", "1b", 0, 0, 0.5], ["In", "2h", 0.5, 0.5, 0.2465], ["O", "1c", 0.5, 0.5, 0], ["O", "4i", 0, 0.5, 0.2838]], "relaxed_in": "r²SCAN", "starting_structure": "a calculated one from the Open Quantum Materials Database"}, "ground_state": {"method": "r²SCAN", "program": "our DFT code", "energy_above_hull_meV_per_atom": 44, "magnetic_order": "none"}, "notes_on_the_results": {"notes": ["There are imaginary modes at 6 of the 8 wavevectors that were calculated. The lowest calculated mode is 58i cm⁻¹ at R. It has 83% of its kinetic energy on O and 11% on Ba. O moves furthest. So the crystal would distort at 0 K, unless zero-point motion prevents it. Heat can make such a structure stable, which harmonic phonons can't show.", "The sums over the modes don't count as values, since they need every mode to be real. With every imaginary mode, which is 2.3% of all, taken as a real one of the same size, the sums over the zone give a mean frequency of 242 cm⁻¹, a zero-point energy of 45.0 meV per atom, and at 298 K an entropy of 30.6 and a heat capacity of 21.6 J/(K·mol of atoms). The lowest gap in the spectrum runs from 648 to 711 cm⁻¹.", "The remaining notes are on the crystal's structure and ground state.", "Another structure of this formula, one from the Materials Project in space group Ima2, lies 43 meV per atom below the crystal."]}, "run_times": {"this_property": ["Our DFT code, r²SCAN single point (9 atoms, 512 k-points): 17 s on 4 vCPUs (AMD EPYC).", "Our DFT code, r²SCAN single point, 38 runs: from 14 s (9 atoms, 512 k-points) to 82 s (36 atoms, 128 k-points) on 16 vCPUs (AMD EPYC), summing to 20 min.", "Our DFT code, r²SCAN DFPT permittivity and Born charges with their ground state (9 atoms, 144 k-points, further k-points of its own for the field's response): 25 s on 16 vCPUs (AMD EPYC).", "phonopy, phonon spectrum and thermal properties from given force constants (9 atoms): 2 s on 4 vCPUs (AMD EPYC).", "phonopy, phonon density of states from given force constants (9 atoms): 2 s on 4 vCPUs (AMD EPYC).", "phonopy, phonon dispersion from given force constants (9 atoms): 1 s on 4 vCPUs (AMD EPYC).", "Together these used 5.6 vCPU-hours."]}}